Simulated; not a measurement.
{"formula": "Sr3AlP3", "space_group": "Cmce", "property": "point defect", "of": {"defect": "Fe on Al's site"}, "method": {"name": "HSE06 supercell at one k-point, with the atoms held where r²SCAN+rVV10 left them after a search in PBEsol, and corrected for its size", "program": "VASP 6.6.1, with our DFT code for the band gap and the permittivities, and pydefect 0.10.1 for the correction", "known_error": "Twelve levels of V to Ni in five semiconductors, none an oxide or halide, lay 0.2 eV too near the valence band on average and up to 0.75."}, "notes": ["Charges from +3 to −3 were calculated, in a supercell of 56 atoms whose images lie 9.9 Å apart. There, at one mean-value k-point, away from Γ, VASP relaxed 35 defect structures with PBEsol, and then, with r²SCAN+rVV10, the best at each charge that the defect held. A relaxation stops, often at its first step in the second functional, once it is predicted to gain under 4 meV more in the first or 8 meV in the second, and that gain is counted. One that runs out of steps may have up to 50 meV left. The size correction (after Kumagai and Oba) uses a static permittivity of 14.5 to 16.3 by axis.", "Where Fe has a partly filled d or f shell, its levels are less sure, since its structures and spins come from semilocal functionals, and a hybrid too can misplace such a shell.", "Only the nearest neighbours are listed, so longer bonds may be left out.", "The remaining notes are on the crystal's structure and ground state.", "The gap in r²SCAN+rVV10 is typically 20 to 30% too narrow, by our tests."], "caution": "The crystal's structure or ground state is in some doubt; see the notes after the results.", "values": {"host_band_gap_eV": 1.79, "stable_charges": [1, 0, -1], "transition_levels": [{"charges": "+1/0", "above_valence_band_eV": 0.12, "below_conduction_band_eV": 1.67}, {"charges": "0/-1", "above_valence_band_eV": 1.12, "below_conduction_band_eV": 0.68}]}, "structure": {"cell": {"a": 18.642, "b": 6.435, "c": 12.372}, "sites": [["Sr", "8f", 0, 0.1688, 0.1529], ["Sr", "16g", 0.1772, 0.1848, 0.8684], ["Al", "8d", 0.4159, 0, 0], ["P", "8f", 0, 0.2075, 0.4003], ["P", "16g", 0.1576, 0.2004, 0.6189]], "relaxed_in": "r²SCAN+rVV10", "starting_structure": "a calculated one from the Alexandria database"}, "ground_state": {"method": "r²SCAN+rVV10", "program": "our DFT code", "energy_above_hull_meV_per_atom": 0, "magnetic_order": "none"}, "notes_on_the_results": {"notes": ["VASP then ran HSE06 on seven of the defect's structures and on the perfect cell, with the atoms held. Those are the states that were stable in r²SCAN or might become so, with any other spin that lay lowest in PBEsol but that neither of the two could hold, and the hybrid hasn't tested any other charge. The valence-band top is the perfect cell's highest level, moved by r²SCAN's step from its k-point to the true top, and the gap of 1.8 eV is HSE06's by our DFT code.", "As the Fermi level rises through the gap, the defect's charge goes from +1 to 0, then −1. (+1/0) lies 0.12 eV above the valence-band top and 1.67 eV below the conduction-band bottom. (0/−1) lies 1.12 eV above the valence-band top and 0.68 eV below the conduction-band bottom.", "Counting from the valence-band top, the study from r²SCAN+rVV10's energies, in the same gap, has (+2/+1) at 0.00 eV; (+1/0) at 0.36 eV; (0/−1) at 1.42 eV.", "At a charge of −1, with four unpaired electrons and 95% of the atoms' spin on one Fe, it has 4 P at 2.39 to 2.49 Å, where Al had 4 P at 2.39 Å. At a charge of 0, with five unpaired electrons and 88% of the atoms' spin on one Fe, it has 4 P at 2.37 Å, where Al had 4 P at 2.39 Å. At a charge of +1, with four unpaired electrons and 92% of the atoms' spin on one Fe, it has 4 P at 2.29 to 2.33 Å, where Al had 4 P at 2.39 Å.", "In HSE06 some of the charge is in a band at a charge of −3, so that state is left out.", "The remaining notes are on the crystal's structure and ground state.", "Learned potentials relaxed some other structures of this formula and put them higher, and DFT didn't calculate them, so one may still be lower."]}, "run_times": {"this_property": ["Our DFT code, r²SCAN single point (28 atoms, 12 k-points): 15 s on 4 vCPUs (AMD EPYC).", "Our DFT code, r²SCAN single point (28 atoms, 48 k-points): 19 s on 16 vCPUs (AMD EPYC).", "Our DFT code, r²SCAN single point with band energies (28 atoms, 12 k-points, bands at 31 k-points): 17 s on 16 vCPUs (AMD EPYC).", "Our DFT code, r²SCAN single point with band energies (28 atoms, 12 k-points, bands at 4 k-points): 19 s on 4 vCPUs (AMD EPYC).", "Our DFT code, HSE06 single point (28 atoms, 12 k-points): 90 s on 32 vCPUs (AMD EPYC).", "Our DFT code, r²SCAN single point with band energies (28 atoms, 45 k-points, bands at 4 k-points): 10 s on 16 vCPUs (AMD EPYC).", "Our DFT code, r²SCAN DFPT Γ-point phonons, permittivity and Born charges with their ground state (28 atoms, 45 k-points, further k-points of its own for the field's response): 3.6 min on 16 vCPUs (AMD EPYC).", "pydefect, finite-size charge corrections, 45 runs: 2 to 4 s each on 4 vCPUs (AMD EPYC), summing to 2.2 min.", "Its runs, timed or not, include those on the perfect crystal, and the semilocal search for the defect's structures."]}}